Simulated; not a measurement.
{"formula": "LiSc5S8", "space_group": "F-43m", "property": "relaxed structure and formation energy", "method": {"name": "r²SCAN", "program": "dft", "known_error": "On compounds other than oxides and halides in our tests, it missed measured formation enthalpies by 0.06 eV per atom and volumes by 1.6% on average. Its competing phases and elements may have used any of our builds. Put on one zero, their energies agreed within 0.13 meV per atom in nine of ten, but about one magnetic run in fifty ended in another state."}, "notes": ["A learned potential took the relaxation's first steps, and DFT finished it. No distortion of lower symmetry was looked for, except any that an order of spins or orbitals brings, so the crystal may be unstable against one.", "The hull is built from a list of measured and predicted phases of these elements, in the same method. Most of those were relaxed by a learned potential and then loosely by DFT, which in a few left the potential's cell as it was.", "In our tests the cohesive energies of 22 transition metals missed by 0.4 eV per atom on average, and a compound carries its elements' errors in proportion.", "A label such as Sc1 counts that element's sites, in the structure's order.", "The formation energy is relative to bcc Li, hcp Sc (ferromagnetic in r²SCAN, unlike the real metal; the moments lower that metal by about 40 meV per Sc atom) and orthorhombic S₈.", "Our list of phases has no other structure of this formula, so none was compared.", "The gap in r²SCAN is typically 20 to 30% too narrow, by our tests."], "structure": {"cell": {"a": 10.677}, "sites": [["Li", "4a", 0, 0, 0], ["Sc", "4c", 0.25, 0.25, 0.25], ["Sc", "16e", 0.6303, 0.6303, 0.6303], ["S", "16e", 0.3829, 0.3829, 0.3829], ["S", "16e", 0.8676, 0.8676, 0.8676]], "relaxed_in": "r²SCAN", "before_relaxation": {"source": "a calculated one from the Alexandria database", "space_group": "F-43m", "cell": {"a": 10.706}, "sites": [["Li", "4a", 0, 0, 0], ["Sc", "4c", 0.25, 0.25, 0.25], ["Sc", "16e", 0.6304, 0.6304, 0.6304], ["S", "16e", 0.3829, 0.3829, 0.3829], ["S", "16e", 0.8676, 0.8676, 0.8676]]}}, "values": {"formation_energy_eV_per_atom": -2.101, "energy_above_hull_meV_per_atom": 46, "cohesive_energy_eV_per_atom": 5.34, "band_gap_eV": 2.09, "gap_is_direct": true, "least_direct_gap_eV": 2.09, "density_g_per_cm3": 2.66, "volume_Å3_per_atom": 21.73, "magnetic_order": "none", "dimensions_of_bonding": 3, "is_polar": false, "nearest_neighbours_Å": {"Li–S": 2.45, "Sc–S": 2.46}, "neighbours": {"Li": "4 S at 2.45 Å [LiS₄ tetrahedron]", "Sc1": "4 S at 2.46 Å [ScS₄ tetrahedron]", "Sc2": "6 S (3 at 2.53 and 3 at 2.65 Å) [ScS₆ octahedron, angles 84 to 94°]", "S1": "4 Sc (1 at 2.46 and 3 at 2.65 Å)", "S2": "1 Li at 2.45 Å and 3 Sc at 2.53 Å"}, "shortest_distances_of_other_pairs_Å": {"Sc–Sc": 3.61}, "lowest_mixture_of_other_formulas": [{"formula": "Sc2S3", "space_group": "Fddd", "share_of_atoms": 0.714, "formation_energy_eV_per_atom": -2.197, "structure_is_from": "the Materials Project"}, {"formula": "LiScS2", "space_group": "R-3m", "share_of_atoms": 0.286, "formation_energy_eV_per_atom": -2.023, "structure_is_from": "the Materials Project"}], "energy_above_that_mixture_meV_per_atom": 46}, "notes_on_the_results": {"notes": ["Through its 4 S, Li shares corners with 12 Sc. Through its 4 S, Sc1 shares corners with 12 Sc (Sc–S–Sc 121°). Through its 6 S, Sc2 shares edges with 6 Sc, and corners with 3 Li and 3 Sc (Sc–S–Sc 121°).", "No moments survive from a start with parallel spins.", "The band gap is direct, at Γ."]}, "run_times": {"relaxation_and_ground_state": ["The learned potential PET-MAD, first guess at the structure, which DFT may not use (14 atoms): 25 s on 4 vCPUs (AMD EPYC).", "r²SCAN single point, 2 runs (14 atoms): 13 s (5×5×5 k-mesh) and 16 s (3×3×3 k-mesh, spin-polarised) on 4 vCPUs (Intel Xeon).", "r²SCAN relaxation (14 atoms, 3×3×3 k-mesh, 4 steps): 18 s on 4 vCPUs (Intel Xeon).", "r²SCAN single point with band energies, 2 runs (14 atoms, 3×3×3 k-mesh): 9 s (bands at 2 k-points) and 16 s (bands at 20 k-points) on 4 vCPUs (Intel Xeon).", "Together these used 6.5 vCPU-minutes."]}}